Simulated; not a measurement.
{"formula": "Cd2Si2AsP3", "space_group": "C2", "property": "point defect", "of": {"defect": "P on As's site"}, "method": {"name": "HSE06 supercell at one k-point, with the atoms held where r²SCAN left them after a search in PBEsol, and corrected for its size", "program": "VASP 6.6.1, with our DFT code for the band gap and the permittivities, and pydefect 0.10.1 for the correction", "known_error": "This sort of defect wasn't checked systematically, but donors' levels deeper than 0.1 eV were 0.3 eV from measured ones on average, and anion vacancies' 0.5 eV."}, "notes": ["Charges from +2 to −2 were calculated, in a supercell of 48 atoms whose images lie 10.5 Å apart. There, at one mean-value k-point, away from Γ, VASP relaxed 16 defect structures with PBEsol, and then, with r²SCAN, the best at each charge that the defect held. A relaxation stops, often at its first step in the second functional, once it is predicted to gain under 4 meV more in the first or 8 meV in the second, and that gain is counted. One that runs out of steps may have up to 50 meV left. The size correction (after Kumagai and Oba) uses a static permittivity of 12.1 to 12.8 by axis.", "VASP then ran HSE06 on one of the defect's structures and on the perfect cell, with the atoms held. Those are the states that were stable in r²SCAN or might become so, and the hybrid hasn't tested any other charge. The valence-band top is the perfect cell's highest level, moved by r²SCAN's step from its k-point to the true top, and the gap of 1.9 eV is HSE06's by our DFT code.", "An electron that might trap itself beside it wasn't sought. Only the nearest neighbours are listed, so longer bonds may be left out.", "The remaining notes are on the crystal's structure and ground state.", "The gap in r²SCAN is typically 20 to 30% too narrow, by our tests."], "structure": {"cell": {"a": 12.007, "b": 5.73, "c": 5.77, "beta": 118.15}, "sites": [["Cd", "4c", 0.1289, 0, 0.8713], ["Si", "4c", 0.1271, 0.4871, 0.3822], ["As", "2a", 0, 0.7016, 0], ["P", "2b", 0, 0.2861, 0.5], ["P", "4c", 0.2497, 0.2394, 0.2969]], "relaxed_in": "r²SCAN", "starting_structure": "a calculated one from the Open Quantum Materials Database"}, "values": {"host_band_gap_eV": 1.91, "stable_charges": [0], "transition_levels": []}, "ground_state": {"method": "r²SCAN", "program": "our DFT code", "energy_above_hull_meV_per_atom": 3, "magnetic_order": "none"}, "notes_on_the_results": {"notes": ["The defect is neutral at every Fermi level, with no level found in the gap. No positive state was found to be stable in the gap. No negative state was found to be stable in the gap.", "Counting from the valence-band top, the study from r²SCAN's energies, in the same gap, has no level in the gap.", "At a charge of 0, it has 2 Si at 2.26 Å and 2 Cd at 2.58 Å, where As had 2 Si at 2.35 Å and 2 Cd at 2.64 Å."]}, "run_times": {"this_property": ["Our DFT code, r²SCAN single point (8 atoms, 60 k-points): 8 s on 4 vCPUs (AMD EPYC).", "Our DFT code, HSE06 single point with band energies (8 atoms, 60 k-points, bands at 5 k-points): 96 s on 16 vCPUs (AMD EPYC).", "Our DFT code, r²SCAN single point with band energies (8 atoms, 5×5×5 k-mesh, bands at 4 k-points): 11 s on 4 vCPUs (AMD EPYC).", "Our DFT code, r²SCAN DFPT Γ-point phonons, permittivity and Born charges with their ground state (8 atoms, 96 k-points, further k-points of its own for the field's response): 45 s on 16 vCPUs (AMD EPYC).", "pydefect, finite-size charge corrections, 15 runs: 2 to 3 s each on 4 vCPUs, summing to 32 s.", "Its runs, timed or not, include those on the perfect crystal, and the semilocal search for the defect's structures."]}}